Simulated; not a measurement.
{"formula": "CsErZnTe3", "space_group": "Cmcm", "property": "relaxed structure and ground state", "method": {"name": "BEEF-vdW", "program": "VASP 6.6.1", "in_general": "The crystal is relaxed with density functional theory in VASP, a plane-wave PAW code, using BEEF-vdW, a nonlocal van der Waals functional that was trained on molecules, solids and surfaces, with spin. DFT starts from a learned potential's guess (PET-MAD or PET-OMat) where that lies near the starting structure, and from the starting structure too where the guess goes far. A few collinear magnetic orders are tried wherever a moment survives, and the relaxation keeps the starting symmetry unless such an order lowers it. All this is at 0 K, for perfectly ordered crystals, without zero-point energy, spin–orbit coupling or a Hubbard U. VASP gives the energies, forces and stresses, and our own optimiser moves the atoms and the cell, with the stress corrected for the finite cutoff.", "caveats": ["Holding 4f in the core can leave false steps in formation energy against La and Lu, which keep it in the valence. We haven't measured them in BEEF-vdW. A frozen 4f shell overstates the lanthanides' contraction. In our r²SCAN tests against measured cells, insulators' volumes were typically 2% too large with Pr or Nd and 1 to 2% too small with Dy to Tm, against 0.5% too large with Y, La or Lu.", "Spin–orbit coupling, which is left out, may narrow this gap. In our tests on 257 tellurides, pooled over methods from PBE and r²SCAN to hybrids and G₀W₀, it took 0.2 eV off the gap in the median, and up to 0.6.", "Our PAW files hold the 4f electrons of Er in the core, as those of a trivalent ion, so its 4f moments and levels are left out unless a method treats that shell by name."]}, "notes": ["Er is calculated as trivalent, with its 4f electrons held in the core, so their moment and levels are left out.", "Holding 4f in the core can leave false steps in formation energy against La and Lu, which keep it in the valence. We haven't measured them in BEEF-vdW. A frozen 4f shell overstates the lanthanides' contraction. In our r²SCAN tests against measured cells, insulators' volumes were typically 2% too large with Pr or Nd and 1 to 2% too small with Dy to Tm, against 0.5% too large with Y, La or Lu."], "values": {"volume_Å3_per_atom": 37.84, "density_g_per_cm3": 5.47, "formation_energy_eV_per_atom": -1.107, "band_gap_eV": 1.46, "least_direct_gap_eV": 1.46, "magnetic_order_without_4f_moments": "none"}, "structure": {"cell": {"a": 4.448, "b": 17.388, "c": 11.742}, "sites": [["Cs", "4c", 0, 0.2534, 0.25], ["Er", "4a", 0, 0, 0], ["Zn", "4c", 0, 0.5378, 0.25], ["Te", "4c", 0, 0.9412, 0.25], ["Te", "8f", 0, 0.382, 0.5556]], "relaxed_in": "BEEF-vdW", "starting_structure": "a measured one from the Crystallography Open Database", "before_relaxation": {"space_group": "Cmcm", "cell": {"a": 4.36, "b": 16.706, "c": 11.534}, "sites": [["Cs", "4c", 0, 0.2552, 0.25], ["Er", "4a", 0, 0, 0], ["Zn", "4c", 0, 0.5398, 0.25], ["Te", "4c", 0, 0.9412, 0.25], ["Te", "8f", 0, 0.3779, 0.5552]]}}, "measured": ["Measured at 153 K: a = 4.360 Å, b = 16.706 Å and c = 11.534 Å (Yao et al., Inorganic Chemistry, 2004; COD 4312036). The relaxed volume is 8.1% larger. In the measured cell, the relaxed fractional coordinates put every atom within 0.07 Å of its measured place."], "notes_on_the_results": {"notes": ["Relaxed CsErZnTe₃: space group Cmcm, 12 atoms in the primitive cell, 37.84 Å³ per atom, 5.47 g/cm³", "Neighbours: Cs has 8 Te (2 at 3.95, 4 at 3.96 and 2 at 4.23 Å). Er has 6 Te (4 at 3.10 and 2 at 3.11 Å) [ErTe₆ octahedron]. Zn has 4 Te (2 at 2.68 and 2 at 2.79 Å) [ZnTe₄ tetrahedron, angles 106 to 117°]. Te1 has 2 Zn at 2.79 Å (106° apart), 2 Er at 3.11 Å and 2 Cs at 3.95 Å. Te2 has 1 Zn at 2.68 Å, 2 Er at 3.10 Å and 3 Cs (2 at 3.96 and 1 at 4.23 Å). The shortest Er–Zn distance is 3.74 Å.", "Formation energy: −1.107 eV per atom, from bcc Cs (space group Im-3m), hcp Er (space group P6_3/mmc), hcp Zn (space group P6_3/mmc) and trigonal Te (space group P3_121).", "Magnetism: no moments survive from a start with parallel spins. Er's 4f moment is left out, since its 4f electrons are held in the core.", "Band gap (BEEF-vdW): 1.46 eV, direct, at Γ. Spin–orbit coupling, which is left out, may narrow this gap. In our tests on 257 tellurides, pooled over methods from PBE and r²SCAN to hybrids and G₀W₀, it took 0.2 eV off the gap in the median, and up to 0.6."]}, "run_times": {"this_calculation": ["VASP, BEEF-vdW single point (12 atoms, 12 k-points, spin-polarised, light settings): 77 s on 16 vCPUs (AMD EPYC).", "The learned potential PET-OMat, finite-difference Hessian to precondition DFT's relaxation, 2 runs (12 atoms): 12 to 14 s each on 4 vCPUs (Intel Xeon).", "VASP, BEEF-vdW relaxation, 2 runs (12 atoms): 2.5 min (12 k-points, 4 steps) and 6.0 min (81 k-points, 3 steps) on 16 vCPUs.", "VASP, BEEF-vdW single point with band energies (12 atoms, 24 k-points, bands at 52 k-points): 3.3 min on 16 vCPUs (Intel Xeon).", "Together these used 3.5 vCPU-hours."]}}